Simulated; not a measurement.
{"material": "amorphous Al₄₉Y₂₉Hf₂₂ oxide", "nominal_atomic_percent": {"Al": 18.77, "Hf": 8.43, "O": 61.69, "Y": 11.11}, "how_its_cells_were_made": "The learned potential PET-MAD-S 1.6 cooled 6 melts of about 100 atoms (starting temperature 4300 to 4400 K) at 94 to 98 K/ps, with its pressure corrected to DFT's, to 45% of their starting temperature, and then to 300 K in a few ps. VASP, in r²SCAN+rVV10 without spin, then relaxed each glass's atoms and volume at 0 K. Springs kept the hot anions from pairing. So fast a quench leaves more disorder than a real glass has, and the composition may really crystallise or unmix.", "cell": "Number 3 of 6. One cell's values scatter about the glass's.", "atoms_in_the_cell": {"Al": 19, "Hf": 8, "O": 61, "Y": 11}, "structure": {"method": "A learned potential's quench, last relaxed in r²SCAN+rVV10 by our DFT code.", "cubic_cell_side_angstrom": 10.606, "positions_angstrom": {"Al": [[8.32, 2.39, 7.39], [3.8, 3.38, 9.04], [3.22, 0.71, 10.29], [7.79, 7.95, 0.38], [0.19, 1.49, 2.57], [5.31, 0.82, 8.14], [8.25, 5.0, 0.53], [10.33, 5.82, 9.64], [2.87, 0.74, 2.78], [5.71, 1.86, 3.92], [0.44, 6.37, 6.5], [0.87, 3.24, 5.75], [4.33, 4.95, 0.88], [2.83, 3.52, 3.33], [8.83, 2.01, 0.19], [8.41, 5.44, 7.82], [7.69, 10.3, 2.68], [7.34, 0.05, 5.98], [2.54, 6.19, 9.21]], "Hf": [[4.73, 9.35, 5.16], [2.7, 6.49, 2.39], [8.37, 8.1, 5.49], [6.33, 7.03, 2.88], [0.82, 3.88, 1.05], [6.53, 4.71, 5.63], [0.57, 2.22, 8.73], [8.65, 2.69, 3.9]], "O": [[6.17, 0.58, 2.68], [9.06, 0.93, 2.65], [8.86, 9.72, 6.83], [2.47, 9.79, 9.92], [10.58, 1.96, 0.57], [8.44, 5.7, 9.55], [2.7, 6.99, 4.27], [0.18, 0.24, 8.52], [7.43, 6.35, 1.21], [1.91, 6.83, 7.31], [5.61, 5.9, 4.35], [0.65, 7.39, 2.47], [9.96, 3.43, 2.57], [9.98, 5.37, 0.91], [4.07, 7.94, 6.42], [0.52, 4.97, 5.48], [3.95, 2.04, 3.53], [6.88, 2.9, 3.08], [0.22, 1.98, 4.51], [6.68, 8.41, 9.67], [3.16, 10.35, 4.28], [0.43, 4.13, 9.62], [9.01, 2.01, 9.02], [10.32, 7.47, 5.31], [6.51, 8.96, 6.26], [5.73, 0.6, 5.25], [7.68, 6.62, 6.77], [3.85, 7.47, 9.24], [1.32, 9.57, 6.08], [3.77, 0.5, 1.31], [2.52, 2.22, 9.71], [1.03, 7.02, 9.82], [7.78, 3.35, 0.55], [7.22, 8.82, 1.8], [1.85, 2.36, 2.31], [2.64, 5.3, 0.35], [4.86, 3.64, 10.47], [7.6, 3.97, 7.38], [3.95, 4.59, 2.53], [1.14, 10.53, 2.52], [8.05, 9.81, 4.39], [7.75, 0.64, 0.27], [9.34, 8.61, 10.49], [1.48, 4.85, 2.77], [2.6, 3.63, 5.1], [8.44, 4.48, 4.74], [5.22, 8.52, 3.48], [4.64, 2.4, 7.87], [10.07, 5.92, 7.84], [8.29, 1.6, 5.71], [10.11, 2.82, 7.01], [5.31, 5.5, 7.04], [5.48, 3.12, 5.3], [2.81, 8.35, 1.63], [4.97, 0.48, 9.81], [3.02, 4.74, 8.31], [8.14, 7.05, 3.82], [4.14, 10.45, 7.21], [4.8, 6.62, 1.36], [7.03, 0.82, 7.72], [1.71, 2.04, 6.95]], "Y": [[5.74, 7.48, 7.82], [3.69, 1.81, 5.94], [4.52, 8.78, 0.39], [0.85, 8.76, 0.65], [10.07, 5.74, 3.55], [2.49, 8.98, 7.79], [5.99, 1.81, 0.92], [8.6, 10.16, 9.05], [1.45, 8.8, 4.07], [3.42, 5.74, 6.03], [10.52, 0.48, 6.25]]}}, "density": {"method": "The volume that VASP's r²SCAN+rVV10 gave after the learned potential's quench.", "known_error": "It was 4% from the measured density (root mean square) in 45 oxide glasses and dense films.", "g_per_cm3": 5.42}, "thermal_conductivity": {"method": "Calculated by the harmonic theory of Allen and Feldman, in r²SCAN+rVV10 without spin, by our plane-wave PAW DFT code. That relaxed the cell's atoms again at its volume, to 0.003 eV/Å, and found its force constants by perturbation theory, at 500 eV and Γ. They were interpolated to 4×4×4 wavevectors, with the long-ranged forces of the Born charges. A mode's diffusivity sums its couplings to the others by the heat flux, and we gave that sum's delta function a Gaussian's standard deviation of 1.3 meV, which is four spacings of the lower half of the modes. The modes have Bose–Einstein statistics, and the structure is frozen at every temperature. Anharmonicity, the long free paths of sound waves, any electrons' heat and a film's interfaces are left out.", "known_error": "It usually reads low, and it failed its check on films. For about 55 bulk oxide glasses at room temperature, it gave a median 0.8 of the measured value, and 0.65 to 1.1 for eight in ten. About a quarter of those were measured as diffusivities, which we multiplied by our own heat capacities. For 19 oxide and nitride films the median was 0.8 too, but that range was 0.5 to 1.6, and it predicted the changes between one laboratory's films no better than assuming none. In–Zn and In–Ga–Zn oxides read 0.45 to 0.75, and no oxide of Hf or Zr could be checked. Other temperatures are nearly unchecked, and the cold values can be much lower still, as Si₃N₄'s was at 100 K.", "at_300_k_w_per_m_k": 0.907, "along_x_y_and_z_at_300_k_w_per_m_k": [0.879, 0.889, 0.952], "by_temperature_w_per_m_k": {"100 K": 0.39, "150 K": 0.578, "200 K": 0.723, "250 K": 0.83, "300 K": 0.907, "400 K": 1.0, "500 K": 1.06, "600 K": 1.09}}, "dielectric_response": {"method": "Perturbation theory in r²SCAN+rVV10 by our DFT code, on a shifted 2×2×2 mesh, with the ions' part from the harmonic modes at Γ. One soft mode can dominate that part in a cell.", "known_error": "These weren't themselves checked against measurements. In 356 oxide cells both constants were a median 2% above those of a method in VASP, whose static constant erred by about 25% against measured oxides. That one was 1.6 to 1.8 times too high for five of nine films with much La or Zr, and only 0.4 to 0.6 of the four highest measured constants, those of Nb₂O₅, SrTa₂O₆, LaLuO₃ and a bismuth borate.", "electronic_dielectric_constant": 3.52, "static_dielectric_constant": 13.5, "mean_born_charges_e": {"Al": 2.8, "Hf": 4.6, "O": -2.15, "Y": 3.73}}, "run_times": ["r²SCAN+rVV10 relaxation, perturbation theory with a field and Allen–Feldman sums in our DFT code (99 atoms): 535 s on 16 vCPUs (AMD EPYC)."]}